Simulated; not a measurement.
{"formula": "Sc2Pd3Ga", "space_group": "P-3m1", "property": "optical response and colour of a metal", "method": {"name": "r²SCAN", "program": "dft", "known_error": "In our tests on 21 metals, its reflectance near 633 nm missed the measured one by 4 percentage points in the median, but by 19 to 28 in copper, TiN and AuAl₂, and in an earlier test by 38 in VN."}, "notes": ["The spectrum is that of independent particles, without local fields or spin–orbit coupling. The free electrons' damping isn't calculated, but taken as 0.1 eV. The transitions between bands are smeared by 0.1 eV, and their lifetimes, which would smooth peaks and dips, are left out.", "A reflectance is a flat surface's at normal incidence, and the colour is that of its mirror reflection in daylight. They and ε are means over polarisations. The film is free-standing and has that mean ε, and the sunlight is AM1.5G. The sphere is far smaller than the wavelength, and a value for a range is a mean over photon energy. The dip is the lowest clear local minimum from 390 to 750 nm, and its place is only rough.", "The lowest plasmon is taken as the first energy at which ε₁ rises through zero with an ε₂ under 2, or under 5 if that zero is sharp. The strongest peak of energy loss can lie far higher. Over 8 eV ε₁ often grazes zero, so the plasmon can be many eV wide, and another zero could have counted. Its energy hasn't been tested against measurement."], "structure": {"cell": {"a": 4.548, "c": 11.104}, "sites": [["Sc", "1a", 0, 0, 0], ["Sc", "1b", 0, 0, 0.5], ["Sc", "2d", "1/3", "2/3", 0.1796], ["Pd", "2c", 0, 0, 0.2536], ["Pd", "2d", "1/3", "2/3", 0.4249], ["Pd", "2d", "1/3", "2/3", 0.9132], ["Ga", "2d", "1/3", "2/3", 0.6663]], "relaxed_in": "r²SCAN", "starting_structure": "a calculated one from the Alexandria database"}, "values": {"unscreened_plasma_energy_of_free_electrons_eV": 4.37, "least_unscreened_plasma_energy_over_polarisations_eV": 4.21, "polarisation_of_plasmon_and_onset": "none, as they are those of the mean ε", "lowest_plasmon_eV": 12.31, "interband_onset_eV": null, "reflectance_percent": {"450 nm": 30, "550 nm": 35, "633 nm": 58, "650 nm": 61}, "permittivity_at_633_nm": {"ε1": -5.4, "ε2": 6.6}, "dip_in_reflectance": {"wavelength_nm": 460, "reflectance_percent": 30}, "interband_ε2": {"0.5 eV": 91, "0.75 eV": 52, "1 eV": 33, "1.25 eV": 18, "1.5 eV": 9.9, "2 eV": 6.0, "3 eV": 7.4, "5 eV": 12}, "plasmonic_quality_−ε1/ε2_at_633_nm": 0.81, "colour_CIELAB": {"L*": 69, "a*": 14, "b*": 12, "C*": 19}, "sunlight_absorbed_by_an_opaque_piece_percent": 39, "daylight_through_a_10_nm_film_percent": 54, "width_of_hyperbolic_range_eV": 0.0, "absorption_of_a_small_sphere_in_water_um2_per_um3": {"400 to 700 nm": 25, "700 to 1350 nm": 5.8}, "mean_interband_ε2_from_800_to_2500_nm": 37}, "ground_state": {"method": "r²SCAN", "program": "dft", "energy_above_hull_meV_per_atom": 24, "magnetic_order": "none"}, "notes_on_the_results": {"notes": ["The free electrons' plasma energy is 4.37 eV (4.2 across c and 4.7 along c). The mean ε₁ first rises through zero at 2.27 eV, but with an ε₂ of 6.1 that is too damped to count as a plasmon. The lowest zero that is sharp, or has little loss, is the plasmon at 12.31 eV.", "Up to 8 eV, the mean ε₂ of the transitions between bands has a local peak of 12 at 5.1 eV. It is already over 1 at 0.3 eV, the lowest energy that is looked at, so no onset is given. A clear window, in which it stays under 1 just above the plasmon, is looked for only where the plasmon lies under 5 eV.", "At 633 nm, depending on the polarisation, it reflects 56% across c and 63% along c, a contrast of 7 points.", "Between 0.5 and 5 eV, a small sphere of it in water absorbs with its most prominent peak at 2.08 eV, where its cross-section for each volume is 38 μm² per μm³ and ε is −2.4 + 5.6i for the polarisation that absorbs most. The sphere's plasmon needs ε₁ near −3.5 and a small ε₂.", "From 2.23 eV to 2.36 eV, ε₁ is negative for one polarisation and positive for another, and that is the widest of several such stretches. But to count as hyperbolic it has to be larger in size than ε₂ in both, and no such range is 0.05 eV wide. Within that stretch it comes nearest at 2.29 eV, where ε is 0.74 + 6.1i across c and −0.70 + 6.3i along c."]}, "run_times": {"this_property": ["r²SCAN single point with independent-particle optics (12 atoms, 400 k-points, 200 bands, k·p interpolation between the k-points): 3.0 min on 4 vCPUs (AMD EPYC)."]}}